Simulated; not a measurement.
{"formula": "NaSmP2S6", "space_group": "P2_1/c", "property": "relaxed structure and ground state", "method": {"name": "revPBE", "program": "our DFT code", "in_general": "The crystal is relaxed with density functional theory in our DFT code, a plane-wave PAW code, using revPBE, a GGA functional, with spin. DFT starts from a learned potential's guess (PET-MAD or PET-OMat) where that lies near the starting structure, and from the starting structure too where the guess goes far. A few collinear magnetic orders are tried wherever a moment survives, and the relaxation keeps the starting symmetry unless such an order lowers it. All this is at 0 K, for perfectly ordered crystals, without zero-point energy, spin–orbit coupling, a Hubbard U or long-range dispersion forces.", "caveats": ["Sm's empty 4f level may really lie below the conduction band, and narrow the gap.", "Holding 4f in the core can leave false steps in formation energy against La and Lu, which keep it in the valence. We haven't measured them in revPBE. A frozen 4f shell overstates the lanthanides' contraction. In our r²SCAN tests against measured cells, insulators' volumes were typically 2% too large with Pr or Nd and 1 to 2% too small with Dy to Tm, against 0.5% too large with Y, La or Lu.", "Our PAW files hold the 4f electrons of Sm in the core, as those of a trivalent ion, so its 4f moments and levels are left out unless a method treats that shell by name."]}, "notes": ["Sm is calculated as trivalent, with its 4f electrons held in the core, so their moment and levels are left out. Its PAW file is pslibrary's, regenerated by Quantum ESPRESSO 7.5's atomic code with an added f projector that was set by agreement with VASP."], "structure": {"cell": {"a": 12.388, "b": 7.493, "c": 11.353, "beta": 112.44}, "sites": [["Na", "4e", 0.1479, 0.1087, 0.3658], ["Sm", "4e", 0.355, 0.6094, 0.5882], ["P", "4e", 0.2029, 0.6167, 0.2401], ["P", "4e", 0.3296, 0.1002, 0.7442], ["S", "4e", 0.0987, 0.5091, 0.3205], ["S", "4e", 0.1381, 0.7058, 0.0572], ["S", "4e", 0.2305, 0.2056, 0.1262], ["S", "4e", 0.3116, 0.6901, 0.8517], ["S", "4e", 0.4096, 0.1825, 0.9301], ["S", "4e", 0.4508, 0.5228, 0.187]], "relaxed_in": "revPBE", "starting_structure": "a measured one from the Crystallography Open Database", "before_relaxation": {"space_group": "P2_1/c", "cell": {"a": 11.579, "b": 7.299, "c": 11.072, "beta": 111.3}, "sites": [["Na", "4e", 0.1397, 0.109, 0.3791], ["Sm", "4e", 0.3461, 0.6099, 0.5906], ["P", "4e", 0.1927, 0.6145, 0.2493], ["P", "4e", 0.3232, 0.1036, 0.7495], ["S", "4e", 0.0879, 0.5068, 0.3385], ["S", "4e", 0.1191, 0.7004, 0.0651], ["S", "4e", 0.216, 0.2029, 0.1333], ["S", "4e", 0.307, 0.6853, 0.8547], ["S", "4e", 0.407, 0.1877, 0.9356], ["S", "4e", 0.4491, 0.5197, 0.1857]]}}, "values": {"volume_Å3_per_atom": 24.35, "density_g_per_cm3": 2.92, "formation_energy_eV_per_atom": -0.877, "band_gap_eV": 2.83, "least_direct_gap_eV": 2.86, "magnetic_order_without_4f_moments": "none"}, "measured": ["Measured at an unlisted temperature: a = 11.579 Å, b = 7.299 Å, c = 11.072 Å and β = 111.30° (Goh et al., Journal of Solid State Chemistry 160, 195, 2001; COD 1526110). The relaxed volume is 11.7% larger. In the measured cell, the relaxed fractional coordinates put every atom within 0.28 Å of its measured place."], "notes_on_the_results": {"notes": ["Relaxed NaSmP₂S₆: space group P2_1/c, 40 atoms in the primitive cell, 24.35 Å³ per atom, 2.92 g/cm³", "Neighbours: Na has 7 S at 3.06 to 3.42 Å [1 more S at 4.03 Å]. Sm has 9 S at 2.92 to 3.54 Å. P1 and P2 have 3 S at 2.01 to 2.07 Å and 1 P at 2.25 Å. S1 has 1 P at 2.01 Å, 2 Na at 3.06 and 3.07 Å and 1 Sm at 3.54 Å. S2 has 1 P at 2.03 Å, 1 Sm at 2.92 Å and 1 Na at 3.24 Å. S3 has 1 P at 2.04 Å, 1 Sm at 2.94 Å and 2 Na at 3.07 and 3.33 Å. S4 and S5 have 1 P at 2.05 Å, 2 Sm at 2.94 to 3.29 Å and 1 Na at 3.07 to 3.42 Å. S6 has 1 P at 2.07 Å and 2 Sm at 2.93 and 3.04 Å. The shortest Sm–P distance is 3.63 Å and Na–P 3.76 Å.", "Formation energy: −0.877 eV per atom, from bcc Na (space group Im-3m), rhombohedral Sm (space group R-3m), black P (space group Cmce; measured enthalpies usually start from red P or else from white P, which lies higher) and orthorhombic S₈ (space group Fddd).", "Holding 4f in the core can leave false steps in formation energy against La and Lu, which keep it in the valence. We haven't measured them in revPBE. A frozen 4f shell overstates the lanthanides' contraction. In our r²SCAN tests against measured cells, insulators' volumes were typically 2% too large with Pr or Nd and 1 to 2% too small with Dy to Tm, against 0.5% too large with Y, La or Lu. Sm's empty 4f level may really lie below the conduction band, and narrow the gap.", "Magnetism: no moments survive from a start with parallel spins. Sm's 4f moment is left out, since its 4f electrons are held in the core.", "Band gap (revPBE): 2.83 eV, indirect, from a point near k = (0.24, 0.32, −0.41) to a point near k = (0, 0, 0.37). At their nearest, the two edges' k-points lie 0.30 Å⁻¹ apart. The least direct gap is 2.86 eV, at the zone-boundary point k = (0.5, 0, 0). Here k is in the reciprocal axes of the conventional cell."]}, "run_times": {"this_calculation": ["The learned potential PET-OMat, first guess at the structure, which DFT may not use (40 atoms): 16 s on 4 vCPUs (AMD EPYC).", "Our DFT code, revPBE single point, 2 runs (40 atoms): 21 s (48 k-points) and 36 s (12 k-points, spin-polarised) on 16 vCPUs (Intel Xeon).", "Our DFT code, revPBE relaxation (40 atoms, 12 k-points, 11 steps): 2.4 min on 16 vCPUs (Intel Xeon).", "Our DFT code, revPBE single point with band energies, 3 runs (40 atoms, 12 k-points): from 21 s (bands at 26 k-points) to 67 s (bands at 50 k-points) on 16 vCPUs, summing to 2.3 min.", "Together these used 91 vCPU-minutes."]}}